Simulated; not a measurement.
{"formula": "LiSrBO3", "space_group": "P2_1/c", "property": "an insulator's quasiparticle gap, as photoemission measures it", "method": {"name": "G₀W₀, starting from the crystal as relaxed in r²SCAN", "program": "dft", "settings": {"start": "PBE"}, "as_run": ["G₀W₀ from PBE, by the DFT code, on the structure that r²SCAN relaxed in the DFT code, with the screening's full dependence on frequency and without spin–orbit coupling or phonons."], "by_quantity": ["band gap, least direct gap: G₀W₀ from PBE"], "in_general": "One step of many-body perturbation theory corrects a starting functional's band edges for screened exchange and correlation. Excitons, phonons and spin–orbit coupling, which usually lower absorption edges, are left out. Started from r²SCAN it averaged 0.1 eV above 24 simple solids' measured gaps, and started from HSE06 0.3, scattering by 0.2. From r²SCAN, shallow filled d levels left gaps too narrow, by 1.4 eV in CuCl and 0.5 in ZnO, probably partly because our basis is incomplete. The DFT code calculates the quasiparticle levels. Our own scripts extrapolate them in plane waves and k-points, interpolate the corrections onto the crystal's denser bands, and for heavy atoms may estimate spin–orbit coupling from its effect in r²SCAN.", "caveats": ["One step of GW depends on its start. From PBE it usually leaves gaps too narrow, most with shallow filled d levels, or where it more than doubles PBE's gap."]}, "notes": ["G₀W₀ from PBE, by the DFT code, on the structure that r²SCAN relaxed in the DFT code, with the screening's full dependence on frequency and without spin–orbit coupling or phonons."], "caution": "Some of these results are doubtful; see the notes after them.", "values": {"band_gap_by_G₀W₀_from_PBE_in_eV": 7.22, "least_direct_gap_by_G₀W₀_from_PBE_in_eV": 7.49, "excess_of_the_least_direct_gap_over_the_band_gap_by_G₀W₀_from_PBE_in_eV": 0.27}, "structure": {"cell": {"a": 6.478, "b": 6.699, "c": 7.682, "beta": 122.64}, "sites": [["Li", "4e", 0.0915, 0.0918, 0.1937], ["Sr", "4e", 0.3347, 0.6238, 0.135], ["B", "4e", 0.2359, 0.135, 0.9256], ["O", "4e", 0.0582, 0.1123, 0.7168], ["O", "4e", 0.2574, 0.5098, 0.5621], ["O", "4e", 0.3851, 0.1997, 0.4924]], "relaxed_in": "r²SCAN", "starting_structure": "a measured one from the Crystallography Open Database"}, "notes_on_the_results": {"notes": ["Band gap by G₀W₀: 7.22 eV, indirect, from the zone-boundary point k = (0.5, 0, 0) to Γ. The least direct gap is 7.49 eV, at a point near k = (0.02, 0, 0.06). Here k is in the reciprocal axes of the conventional cell.", "In PBE, G₀W₀'s two edge states lie 4.57 eV apart. With bare exact exchange in place of PBE's exchange and correlation they would lie 14.7 eV apart, so screening takes back 7.5 eV. The quasiparticles' weights Z are 0.78 at the top and 0.86 at the bottom.", "Convergence: 27 k-points, with the screening and the empty bands cut off at 100 eV, give an unconverged 6.55 eV. Extrapolating the mesh, from 12 and 27 points, changes that by 0.00 eV. Extrapolating the basis, by runs with harder PAW files and cutoffs of up to 260 eV on a coarser mesh, and by a remainder that is fitted to higher cutoffs in small cells, changes it by +0.68 eV. An edge lies between the mesh's points, where the correction is interpolated. The numerical error is about ±0.10 eV, mostly from the basis.", "Spin–orbit coupling changes r²SCAN's gap by under 0.02 eV."], "on_the_method": {"caveats": ["An edge lies between the mesh's points, where the correction is interpolated. The numerical error is about ±0.10 eV, mostly from the basis."], "uncertainty_of_the_calculation": {"band gap": "0.1 eV"}}}, "run_times": {"this_calculation": ["G₀W₀@PBE quasiparticle energies with their ground state, 4 runs (24 atoms): from 42 s (2 k-points, 705 bands, 100 eV screening cutoff) to 3.1 min (12 k-points, 705 bands, 100 eV screening cutoff) on 4 vCPUs (AMD EPYC), summing to 7.8 min.", "G₀W₀@PBE quasiparticle energies with their ground state, 2 runs (24 atoms): 4.3 min (3×3×3 k-mesh, 705 bands, 100 eV screening cutoff) and 5.5 min (2 k-points, 2,741 bands, 260 eV screening cutoff) on 16 vCPUs (AMD EPYC).", "r²SCAN single point with band energies (24 atoms, 36 k-points, bands at 12 k-points): 8 s on 4 vCPUs (AMD EPYC).", "r²SCAN+SOC single point with band energies (24 atoms, 36 k-points, with a search for the band edges over many further k-points): 20 s on 16 vCPUs (AMD EPYC).", "Together these used 3.2 vCPU-hours."]}}